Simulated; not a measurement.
{"formula": "LaZnSbO", "space_group": "P4/nmm", "property": "point defect", "of": {"defect": "C on Sb's site"}, "method": {"name": "r²SCAN supercell at one k-point, searched from several starting structures in PBEsol, corrected for its size, and set against HSE06's band edges", "program": "VASP 6.6.1, with our DFT code for the band edges and the permittivity, and pydefect 0.10.1 for the correction", "known_error": "Twenty-four acceptors' levels were 0.26 eV from measured ones on average, and mostly too deep; formation energies were 0.5 eV off for Schottky and Frenkel pairs, nearly all in halides, and a like calculation of neutral oxygen vacancies was 0.8 eV off."}, "notes": ["Charges from +1 to −1 were calculated, in a supercell of 48 atoms whose images lie 9.5 Å apart. There, at one mean-value k-point, away from Γ, VASP relaxed eight defect structures with PBEsol, and then, with r²SCAN, the best at each charge that the defect held. A relaxation stops, often at its first step in the second functional, once it is predicted to gain under 4 meV more in the first or 8 meV in the second, and that gain is counted. One that runs out of steps may have up to 50 meV left. The size correction (after Kumagai and Oba) uses a static permittivity of 24 to 26 by axis, from our DFT code's perturbation theory with r²SCAN. That functional gives this crystal a direct gap of only 0.20 eV, so the permittivity is a rough one, from a coarse k-mesh that avoids the points of high symmetry.", "O₂ is taken as no richer than at 1000 K and 1 bar, and all else is at 0 K.", "Only the nearest neighbours are listed, so longer bonds may be left out.", "The remaining notes are on the crystal's structure and ground state.", "With spin–orbit coupling a gap in r²SCAN is usually too narrow, so it needn't be nearer the real one than the gap without."], "caution": "The crystal's structure or ground state is in some doubt; see the notes after the results.", "values": {"host_band_gap_eV": 0.58, "stable_charges": [0, -1], "transition_levels": [{"charges": "0/-1", "above_valence_band_eV": 0.01, "below_conduction_band_eV": 0.57, "kind": "shallow acceptor"}], "formation_energy_with_fermi_level_at_valence_band_top_eV": {"0": 2.99, "-1": 3.0}, "formation_energy_with_fermi_level_in_mid_gap_eV": 2.71, "growth_for_these_energies": {"favours_the_defect": "most", "chemical_potentials_from_elements_at_0_K_eV": {"C": 0.0, "Sb": -0.62}, "in_equilibrium_with": ["elemental C", "solid La₂SbO₂ from our own calculations", "solid La₂O₃ from the Materials Project", "solid LaZn₁₃ from the Materials Project"]}}, "structure": {"origin_choice": 2, "cell": {"a": 4.228, "c": 9.602}, "sites": [["La", "2c", 0.25, 0.25, 0.3796], ["Zn", "2a", 0.75, 0.25, 0], ["Sb", "2c", 0.25, 0.25, 0.8226], ["O", "2b", 0.75, 0.25, 0.5]], "relaxed_in": "r²SCAN", "starting_structure": "a calculated one from the Materials Project"}, "ground_state": {"method": "r²SCAN", "program": "our DFT code", "energy_above_hull_meV_per_atom": 0, "magnetic_order": "none"}, "notes_on_the_results": {"notes": ["Aligned by the mean electrostatic potential, HSE06's valence-band top lies 0.17 eV below r²SCAN's, and its conduction-band bottom 0.23 eV above r²SCAN's, whose gap is 0.19 eV with the supercell's settings. Spin–orbit coupling is left out, and may narrow that gap by up to a few tenths of an eV. Unless it is said below, a deep level stays put while those edges move, so its depth changes by that edge's shift.", "The level (0/−1) is shallow: no deeper state of its hole was found by a search that began in PBEsol, and a hydrogen-like model with a calculated band mass of 0.55 free-electron masses binds it by roughly 0.012 eV.", "At a charge of −1, it has 4 Zn at 2.13 Å and 4 La at 3.56 to 3.63 Å, where Sb had 4 Zn at 2.71 Å and 4 La at 3.56 Å.", "The remaining notes are on the crystal's structure and ground state.", "In r²SCAN, a gap as narrow as this crystal's is often half the real one, or less."]}, "run_times": {"this_property": ["Our DFT code, r²SCAN single point (8 atoms, 64 k-points): 8 s on 4 vCPUs (Intel Xeon).", "Our DFT code, HSE06 single point (8 atoms, 147 k-points): 2.0 min on 16 vCPUs (Intel Xeon).", "Our DFT code, HSE06 single point with band energies, 5 runs (8 atoms, 147 k-points): from 2.5 min (bands at 5 k-points) to 4.9 min (bands at 9 k-points) on 16 vCPUs (Intel Xeon), summing to 19 min.", "Our DFT code, r²SCAN single point with band energies (8 atoms, 147 k-points, bands at 4 k-points): 11 s on 4 vCPUs (Intel Xeon).", "Our DFT code, r²SCAN DFPT permittivity and Born charges with their ground state (8 atoms, 75 k-points): 5.6 min on 4 vCPUs (Intel Xeon).", "Our DFT code, r²SCAN DFPT Γ-point phonons with their ground state (8 atoms, 75 k-points): 6.2 min on 16 vCPUs (Intel Xeon).", "pydefect, finite-size charge corrections, 7 runs: 2 to 3 s each on 4 vCPUs (AMD EPYC), summing to 18 s.", "Its runs, timed or not, include those on the perfect crystal, and any on an element, but not those behind its hull of competing phases."]}}